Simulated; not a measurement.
{"formula": "MnInMoF6", "space_group": "P-31c", "property": "magnetocrystalline anisotropy and orbital moments", "method": {"name": "r²SCAN with spin–orbit coupling, in the projected form, by second variation", "program": "dft", "known_error": "On insulators with first-row d³ or high-spin d⁵ ions in our tests, it missed the measured anisotropy by up to 0.35 meV per magnetic atom. On eight of those in the DFT code, second variation missed by up to 0.13 meV, which was half of that crystal's measured value, and gave the wrong sign for one with a tiny anisotropy. r²SCAN has no unique form for spins that can tilt. On 60 random magnets with small cells, in the DFT code but with older PAW data and coarser k-meshes, the spin–orbit part in its multicollinear form, which we trust less, differed from the projected form's by a median of 21%, and had the other sign for 6. In the projected form, second variation came within 10% of self-consistent runs for 56 of the 58 of those that had both."}, "notes": ["These values belong to the calculated collinear order, which may well not be the real one, and another order would have others.", "The anisotropy field is 2K/M, the magnetic hardness is √(K/μ₀M²), and the bound on the energy product is for a coercivity as large as that field.", "With 4d and 5d ions we have set three insulators against measurements, whose sizes are uncertain by a factor of two or three. For SrRu₂O₆ and NaOsO₃ r²SCAN gave the measured easy axis, but a smaller size, by up to about five times, or fifteen with canting left out. For (NH₄)₂ReF₆, with rubidium standing in for its ammonium, it gave about twice the size that a powder's susceptibility suggests, and the other sign.", "The anisotropy is for 0 K, and includes the dipolar energy. We haven't tested the orbital moments against measurements.", "The remaining notes are on the crystal's structure and ground state.", "The gap in r²SCAN+U may be too narrow, but a U on Mo or W can also open a gap in a crystal that is really a metal.", "r²SCAN+U can choose the wrong magnetic order, or give one to a crystal that really has none."], "caution": "Some of these results are doubtful; see the notes after them.", "values": {"anisotropy_constant_MJ_per_m3": 0.63, "anisotropy_energy_meV_per_magnetic_atom": 0.31, "easy_axis": "c", "direction_is_clear_of_the_known_error": false, "anisotropy_field_T": 2.7, "magnetic_hardness_parameter": 1.52, "bound_on_the_energy_product_kJ_per_m3": 68, "spin_magnetisation_T": 0.58, "orbital_moments_μB": {"spins along c": {"Mn": 0.002, "Mo": -0.075}, "spins along [1 −1 0]": {"Mn": 0.002, "Mo": -0.067}}}, "structure": {"cell": {"a": 5.67, "c": 11.472}, "sites": [["Mn", "2c", "1/3", "2/3", 0.25], ["In", "2b", 0, 0, 0], ["Mo", "2d", "2/3", "1/3", 0.25], ["F", "12i", 0.0079, 0.3717, 0.6551]], "relaxed_in": "r²SCAN+U (U = 1.7 eV on Mn and 2.7 eV on Mo)", "starting_structure": "a calculated one from the Alexandria database"}, "ground_state": {"method": "r²SCAN+U", "program": "dft", "energy_above_hull_meV_per_atom": 65, "magnetic_order": "ferromagnetic", "kind_of_order_is_decided_in_this_method": false}, "notes_on_the_results": {"notes": ["Spin–orbit coupling is added to the collinear state by second variation. In r²SCAN the spin moments within atomic spheres are Mn 4.27, Mo 1.75, F 0.07 μB. This calculation leaves out the U, so its moments and gap differ from the ground state's. The magnetic atoms are taken to be those of Mn and Mo. Without spin–orbit coupling, and on a rough k-mesh, the gap is about 2.7 eV.", "The easy axis comes out as c. Spins at right angles to it, along [1 −1 0], cost 0.312 meV per magnetic atom more, so K = 0.63 MJ/m³. In our tests on insulators semilocal functionals have missed by as much as this K, so which direction is easiest is in some doubt.", "In meV per magnetic atom, the energy along [1 −1 0] less that along c is made of +0.360 from spin–orbit coupling in second variation and −0.048 from the dipolar fields between the atoms (without a sample's shape). Half the change in each element's spin–orbit energy is Mn +0.001, In −0.001, Mo +0.358, F +0.006. That splits what two elements cause together equally between them, and would add up to the first part if second order were exact.", "Orbital moments are means over a site's atoms, projected on orthogonalised (Löwdin) atomic orbitals, in second variation, and positive where parallel to the atom's spin.", "The dipolar part is summed over the spin density of the run without spin–orbit coupling. It leaves out each atom's field on itself, taking an atom to be all the points that lie nearest to it. With touching spheres as the atoms, it would be −0.040 meV per magnetic atom, in place of −0.048.", "In its projected form, r²SCAN sees the spin density only along the direction that is being tested, so a tilt of the spins away from that direction has no exchange field.", "The finest k-mesh has 256 points, with a smearing of 0.05 eV. The directions are compared by their free energies at that smearing. The PAW data and the cutoff, of 627 eV, are the defaults of the DFT code.", "The remaining notes are on the crystal's structure and ground state.", "The lowest calculated mixture of competing phases rests on the fitted energy of Mo, with which that metal's compounds are usually off by 0.1 eV for each of its atoms, and seldom by over 0.3. Alloys and other metal-rich compounds of Mo are left out in r²SCAN+U, and one of them might lower the mixture.", "The magnetic order is undecided, since the lowest states are too close to rank with confidence.", "The gap depends on the order: in r²SCAN+U and on the same k-points, another state, with opposed spins and no net moment, has a gap that is 0.28 eV wider."]}, "run_times": {"this_property": ["r²SCAN single point (18 atoms, 32 k-points, spin-polarised): 17 s on 4 vCPUs (Intel Xeon).", "NumPy and SciPy, dipolar sum over the spin density: 20 s on 4 vCPUs (Intel Xeon).", "r²SCAN single point with force-theorem magnetic anisotropy, continued from the converged state, 2 runs (18 atoms, 32 k-points, spin-polarised): 60 s and 1.9 min (256-point k-mesh for the non-self-consistent bands) on 4 vCPUs (Intel Xeon).", "Together these used 14 vCPU-minutes."]}}